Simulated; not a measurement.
{"material": "amorphous SiO₂/largely crystalline HfO₂ with an oxide layer of 50% In and 50% Li, at 3.6×10¹⁴ cations/cm²", "family": "thinner and thicker dipole layers between amorphous silica and largely crystalline hafnia", "design": {"dopant": "Li", "codopant": "In", "share": 50, "cations": 4}, "added_cations_1e14_per_cm2": {"In": 1.81, "Li": 1.81}, "method": "Learned potentials made this structure. NEP89 quenched the two films, and PET-MAD relaxed them, and then, with every mass set to 25 u, melted the middle of the stack at 5000 K, held it at 3200 K for 4.5 ps, cooled it to 1400 K in 9 ps and then to 100 K, and relaxed it. r²SCAN at 500 eV (PAW, Γ point, dipole correction) then relaxed it for up to 12 steps, towards 0.12 eV/Å. Atoms tagged 0 stayed where the potentials put them, and those tagged 2 moved as one body. The undoped stacks' and crystalline oxides' values were calculated beforehand in the DFT code, with the same PAW files. A threshold shift is the vacuum step of a blank, which is the same stack with a layer of HfO₂, less this stack's. The blank's layer has as many cations as this one. What HSE06 adds to the blank is taken from a blank with eight. No cell was tested for whether bonds still join the silica to the hafnia.", "check_against_measurements": "At this dose the method failed its check. With La, Al and Y, mean shifts from the blank were 0.165 V off, where predicting no shift gives 0.166, though the three came out in the measured order. From the stack with no layer, which wasn't the check's zero, they were 0.05 V off. The measured values were interpolated or scaled from other doses, and the other elements and quantities are unchecked at this one. No measured shift was compared for In. No measured shift was compared for Li.", "limits": "There is no silicon channel, gate metal or fixed charge, and the layer was put at the interface by hand. The potentials have no explicit long-range electrostatics. PET-MAD's energies favour large dipoles more than r²SCAN's do, so it probably exaggerates differences between layers. The slab's free faces can set its gap. The melt's height is fixed by an assumed volume for each oxide, which the added thickness mostly repeats.", "note": "This is one small glass. Its step scatters from glass to glass by 0.6 to 1.2 V, depending on the layer, so only the mean of many is a prediction. A state's shares are as the DFT code divides it among the atoms, and another division would give other shares.", "zero_of_the_shifts": "The blank only adds HfO₂ to HfO₂, which should shift nothing, yet its vacuum step lies 0.21 ± 0.05 V from that of the stack with no layer, for an unknown cause. So the zero of these shifts is unsure by about that much, and those from the blank were mostly more negative than the measured ones.", "threshold_shift_of_all_cells_V": {"mean": -0.477, "standard_error": 0.083, "cells": 128, "mean_from_the_stack_with_no_layer": -0.264}, "r2SCAN": {"vacuum_step_hafnia_less_silica_eV": -1.144, "slab_gap_eV": 3.361, "highest_filled_state_shares": {"O": 0.95, "Si": 0.0, "Hf": 0.05, "In": 0.0, "Li": 0.0}, "lowest_empty_state_shares": {"O": 0.55, "Si": 0.03, "Hf": 0.04, "In": 0.37, "Li": 0.01}, "threshold_shift_V": 0.061, "largest_force_left_eV_per_angstrom": 0.116, "dopants": {"In": {"effective_coordination_number": 4.27, "oxygen_bond_angstrom": 2.101, "share_of_its_oxygens_on_Si": 0.75, "share_of_its_oxygens_on_Hf": 0.38}, "Li": {"effective_coordination_number": 3.06, "oxygen_bond_angstrom": 1.999, "share_of_its_oxygens_on_Si": 1.0, "share_of_its_oxygens_on_Hf": 0.17}}, "Si_O_Si_bridges": 41, "oxygens_on_one_Si": 15, "O_O_bonds": 0}, "structure_from_the_learned_potentials": {"cell_angstrom": [10.5, 10.5, 28.0], "elements": "O O Si Si Si Si O Si O O O Si O O O O O O O O Si Si Si Si O O O O O O O Si O O O O O O Si O Si O O O Si Si Si Si O O Si Si Si O O O Si O O O O O O Si Si Si O O O O O O Hf O O O Hf O Hf O O Hf Hf O Hf O O O O Hf O Hf Hf O O O O O O O O O O O O O O O O Hf O O Hf Hf O Hf O O O O Hf Hf Hf O Hf Hf Hf Hf O O O O O O Hf O O O O Hf Hf O O Hf O In O Li In O O Li", "tags": "01000011111001110101001001000010001001101101101111101111101100010011000011211122222122212221112211222121211111121222211212121221121122211211212111111111", "positions_angstrom": [[1.488, 1.186, 7.284], [3.55, 1.11, 10.6], [5.208, 3.607, 6.628], [2.001, 6.512, 8.849], [0.108, 1.765, 7.979], [2.524, 10.424, 7.058], [9.418, 3.257, 11.294], [1.305, 8.741, 14.205], [2.956, 3.548, 11.513], [3.458, 0.272, 16.031], [0.848, 10.241, 13.883], [10.142, 4.735, 8.279], [2.964, 9.984, 8.577], [8.072, 5.604, 11.598], [5.19, 9.403, 10.055], [9.391, 0.734, 11.86], [0.076, 7.246, 5.485], [8.613, 7.579, 13.222], [6.92, 10.474, 6.497], [6.088, 5.762, 14.182], [5.449, 0.636, 6.831], [6.545, 5.991, 6.77], [4.163, 4.666, 11.852], [3.738, 6.014, 6.493], [5.057, 3.62, 8.245], [6.784, 3.844, 10.177], [7.717, 6.801, 6.014], [5.443, 2.107, 6.152], [2.614, 6.814, 5.661], [1.752, 9.341, 6.127], [2.008, 7.025, 10.393], [5.653, 4.68, 9.308], [9.348, 0.839, 7.47], [1.266, 7.563, 7.853], [7.382, 8.136, 10.89], [9.539, 5.99, 7.458], [3.376, 6.123, 8.078], [0.054, 8.161, 15.147], [8.271, 4.264, 10.688], [9.103, 8.836, 6.6], [4.115, 9.169, 15.909], [0.136, 1.626, 9.576], [10.342, 3.314, 7.498], [2.779, 8.626, 14.88], [7.772, 0.929, 12.224], [9.23, 7.217, 6.414], [2.822, 1.924, 11.818], [5.791, 6.663, 15.445], [4.612, 5.273, 10.405], [8.992, 4.629, 9.332], [10.254, 1.891, 11.12], [4.172, 0.146, 9.456], [0.884, 6.963, 11.599], [7.45, 2.449, 12.567], [7.582, 0.054, 13.572], [9.954, 7.49, 10.994], [8.474, 7.202, 11.645], [7.96, 9.428, 8.694], [1.181, 1.92, 11.865], [7.093, 0.325, 10.889], [6.523, 4.466, 6.202], [3.907, 4.44, 6.066], [3.986, 0.092, 6.311], [6.877, 9.446, 10.039], [1.427, 7.761, 6.236], [8.323, 10.082, 7.268], [0.504, 5.552, 12.276], [3.245, 1.623, 13.316], [5.176, 6.732, 6.303], [1.083, 5.178, 8.889], [6.45, 5.825, 8.421], [5.37, 0.556, 8.45], [0.615, 1.395, 18.399], [0.225, 3.17, 17.717], [7.634, 4.197, 20.693], [8.695, 4.752, 14.49], [7.179, 9.518, 17.897], [7.344, 6.838, 16.123], [7.635, 7.978, 22.072], [0.639, 6.732, 20.49], [4.134, 4.203, 20.702], [5.885, 5.314, 20.976], [4.133, 7.981, 22.077], [7.48, 1.308, 17.527], [5.885, 0.07, 20.984], [0.634, 4.202, 20.702], [9.384, 1.432, 22.464], [8.324, 9.712, 16.166], [2.383, 1.437, 22.472], [4.134, 2.733, 22.096], [5.885, 1.434, 22.462], [8.998, 6.653, 14.944], [6.87, 2.905, 18.432], [1.057, 3.225, 14.872], [2.385, 9.13, 22.509], [2.384, 3.882, 22.515], [2.509, 5.712, 18.724], [5.652, 10.069, 16.484], [9.381, 3.878, 22.514], [0.637, 9.456, 20.692], [4.127, 1.484, 20.509], [3.777, 8.492, 17.373], [2.383, 6.687, 22.455], [4.822, 6.007, 16.549], [7.633, 1.48, 20.507], [6.168, 2.538, 15.136], [0.972, 8.081, 17.828], [7.896, 4.17, 17.3], [5.111, 8.093, 15.002], [6.772, 3.837, 13.85], [8.935, 2.057, 15.294], [4.122, 6.732, 20.491], [7.329, 0.946, 15.426], [0.636, 7.98, 22.077], [5.886, 9.125, 22.504], [2.384, 0.075, 20.99], [7.634, 9.452, 20.686], [10.267, 5.757, 16.38], [5.779, 0.015, 18.976], [4.133, 9.457, 20.692], [0.649, 6.262, 18.253], [0.634, 2.732, 22.096], [4.274, 0.769, 17.929], [9.386, 6.682, 22.444], [10.142, 9.289, 17.045], [9.384, 5.313, 20.976], [2.384, 5.32, 20.981], [4.318, 6.79, 18.296], [5.948, 5.267, 18.892], [5.888, 3.879, 22.515], [6.162, 7.814, 18.366], [9.387, 5.542, 18.947], [5.883, 6.685, 22.442], [0.636, 1.484, 20.509], [7.634, 2.73, 22.092], [5.017, 2.561, 17.908], [8.728, 8.07, 18.068], [9.383, 9.123, 22.502], [1.45, 7.92, 12.802], [7.63, 6.292, 18.24], [9.386, 0.069, 20.985], [0.695, 0.48, 16.603], [7.633, 6.726, 20.488], [9.696, 3.678, 16.073], [2.435, 0.616, 18.787], [1.7, 4.314, 13.283], [9.62, 0.056, 18.726], [9.463, 9.93, 13.483], [1.901, 1.215, 14.885], [3.339, 5.636, 12.862], [5.299, 3.847, 12.554], [3.736, 7.352, 13.6]]}, "structure_after_r2SCAN": {"cell_angstrom": [10.5, 10.5, 28.0], "elements": "O O Si Si Si Si O Si O O O Si O O O O O O O O Si Si Si Si O O O O O O O Si O O O O O O Si O Si O O O Si Si Si Si O O Si Si Si O O O Si O O O O O O Si Si Si O O O O O O Hf O O O Hf O Hf O O Hf Hf O Hf O O O O Hf O Hf Hf O O O O O O O O O O O O O O O O Hf O O Hf Hf O Hf O O O O Hf Hf Hf O Hf Hf Hf Hf O O O O O O Hf O O O O Hf Hf O O Hf O In O Li In O O Li", "tags": "01000011111001110101001001000010001001101101101111101111101100010011000011211122222122212221112211222121211111121222211212121221121122211211212111111111", "positions_angstrom": [[1.488, 1.186, 7.284], [3.569, 1.141, 10.562], [5.208, 3.607, 6.628], [2.001, 6.512, 8.849], [0.108, 1.765, 7.979], [2.524, 10.424, 7.058], [9.475, 3.286, 11.278], [1.412, 8.724, 14.136], [3.012, 3.546, 11.561], [3.621, 0.233, 15.962], [0.925, 10.216, 13.811], [10.142, 4.735, 8.279], [2.964, 9.984, 8.577], [8.097, 5.601, 11.574], [5.197, 9.404, 10.058], [9.441, 0.742, 11.82], [0.076, 7.246, 5.485], [8.708, 7.578, 13.179], [6.92, 10.474, 6.497], [6.274, 5.771, 14.064], [5.449, 0.636, 6.831], [6.545, 5.991, 6.77], [4.225, 4.66, 11.882], [3.738, 6.014, 6.493], [5.057, 3.62, 8.245], [6.791, 3.839, 10.168], [7.717, 6.801, 6.014], [5.443, 2.107, 6.152], [2.614, 6.814, 5.661], [1.752, 9.341, 6.127], [2.042, 7.025, 10.377], [5.653, 4.68, 9.308], [9.348, 0.839, 7.47], [1.266, 7.563, 7.853], [7.404, 8.125, 10.874], [9.539, 5.99, 7.458], [3.376, 6.123, 8.078], [0.202, 8.105, 15.087], [8.283, 4.251, 10.674], [9.103, 8.836, 6.6], [4.251, 9.129, 15.827], [0.168, 1.636, 9.572], [10.342, 3.314, 7.498], [2.9, 8.623, 14.785], [7.824, 0.911, 12.178], [9.23, 7.217, 6.414], [2.867, 1.916, 11.812], [5.94, 6.636, 15.345], [4.638, 5.267, 10.425], [8.977, 4.614, 9.308], [10.303, 1.915, 11.114], [4.172, 0.146, 9.456], [0.913, 6.964, 11.563], [7.5, 2.438, 12.486], [7.654, 0.03, 13.518], [9.984, 7.467, 10.932], [8.511, 7.194, 11.612], [7.96, 9.428, 8.694], [1.226, 1.941, 11.866], [7.127, 0.316, 10.856], [6.523, 4.466, 6.202], [3.907, 4.44, 6.066], [3.986, 0.092, 6.311], [6.885, 9.436, 10.029], [1.427, 7.761, 6.236], [8.323, 10.082, 7.268], [0.547, 5.563, 12.267], [3.333, 1.509, 13.268], [5.176, 6.732, 6.303], [1.083, 5.178, 8.889], [6.45, 5.825, 8.421], [5.37, 0.556, 8.45], [0.807, 1.33, 18.309], [0.39, 3.098, 17.63], [7.839, 4.108, 20.591], [8.836, 4.7, 14.41], [7.335, 9.422, 17.797], [7.487, 6.789, 16.042], [7.84, 7.889, 21.97], [0.844, 6.642, 20.389], [4.339, 4.113, 20.601], [6.09, 5.224, 20.874], [4.338, 7.892, 21.976], [7.659, 1.255, 17.45], [6.09, -0.02, 20.883], [0.839, 4.112, 20.6], [9.589, 1.343, 22.363], [8.497, 9.669, 16.092], [2.588, 1.348, 22.37], [4.339, 2.644, 21.994], [6.09, 1.345, 22.361], [9.137, 6.595, 14.86], [7.057, 2.846, 18.364], [1.189, 3.19, 14.837], [2.59, 9.04, 22.407], [2.589, 3.792, 22.414], [2.706, 5.615, 18.619], [5.809, 10.008, 16.401], [9.586, 3.788, 22.412], [0.842, 9.366, 20.591], [4.332, 1.394, 20.407], [3.931, 8.404, 17.272], [2.588, 6.597, 22.354], [4.984, 5.94, 16.434], [7.838, 1.39, 20.405], [6.321, 2.52, 15.101], [1.127, 7.971, 17.741], [8.087, 4.102, 17.22], [5.236, 8.056, 14.907], [6.888, 3.811, 13.803], [9.086, 1.999, 15.18], [4.327, 6.642, 20.39], [7.466, 0.912, 15.375], [0.841, 7.89, 21.975], [6.091, 9.036, 22.402], [2.589, -0.014, 20.888], [7.839, 9.363, 20.584], [10.423, 5.693, 16.274], [5.963, -0.065, 18.879], [4.338, 9.367, 20.591], [0.845, 6.151, 18.149], [0.839, 2.643, 21.995], [4.463, 0.717, 17.849], [9.59, 6.593, 22.342], [10.304, 9.213, 16.985], [9.589, 5.224, 20.874], [2.589, 5.23, 20.879], [4.496, 6.708, 18.193], [6.145, 5.174, 18.789], [6.092, 3.79, 22.413], [6.321, 7.724, 18.274], [9.579, 5.467, 18.852], [6.088, 6.596, 22.341], [0.841, 1.395, 20.408], [7.839, 2.641, 21.991], [5.209, 2.504, 17.862], [8.886, 7.999, 17.974], [9.588, 9.033, 22.4], [1.521, 7.924, 12.729], [7.82, 6.211, 18.151], [9.591, -0.02, 20.884], [0.863, 0.401, 16.524], [7.838, 6.636, 20.387], [9.848, 3.613, 15.984], [2.626, 0.551, 18.691], [1.751, 4.344, 13.278], [9.829, -0.018, 18.649], [9.543, 9.913, 13.42], [2.005, 1.161, 14.832], [3.412, 5.643, 12.888], [5.345, 3.824, 12.585], [3.847, 7.388, 13.518]]}, "run_times": ["melt and quench of 2 cells with the learned potential PET-MAD, 64 runs (152 atoms): 3,425 to 6,943 s each on 4 vCPUs (AMD EPYC, Intel Xeon).", "r²SCAN relaxation, 128 runs (152 atoms): 103 to 882 s each on 16 vCPUs (AMD EPYC, Intel Xeon).", "HSE06 single point, 4 runs (152 atoms): 341 to 690 s each on 16 vCPUs (AMD EPYC, Intel Xeon)."]}